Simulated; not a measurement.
{"formula": "Nb5Ru6Cu", "space_group": "Immm", "property": "Bader charges", "method": {"name": "r²SCAN, with Bader's analysis of the density", "program": "our DFT code", "known_error": "In our tests on over 100 crystals, our DFT code's and VASP's mean charges of an element differed by 0.01 e in the median, and by about 0.3 e at most, in perchlorates, where our DFT code's match a calculation with all the electrons."}, "notes": ["Sites are numbered by element in the order of the structure's list, and are given only where an element's atoms differ by 0.05 e or more.", "A Bader charge is not an oxidation state: in a salt it's usually smaller, and in an alloy it also counts how the atoms share the space.", "Our own script averages the atoms' charges, and gives any maximum of the density on a bond between two like atoms of a non-metal or metalloid to those atoms.", "Electrons between the atoms, as in an electride, count as an atom's unless the density has a maximum there."], "values": {"mean_charges_e": {"Nb": 1.21, "Ru": -1.0, "Cu": -0.05}, "charges_of_unlike_sites_e": {"Nb1": 1.17, "Nb2": 1.24, "Nb3": 1.2, "Ru1": -0.96, "Ru2": -1.02}, "mean_basin_volumes_Å3": {"Nb": 12.8, "Ru": 17.8, "Cu": 12.0}}, "structure": {"cell": {"a": 4.412, "b": 6.278, "c": 13.205}, "sites": [["Nb", "2a", 0, 0, 0], ["Nb", "4i", 0, 0, 0.3413], ["Nb", "4j", 0.5, 0, 0.1636], ["Ru", "4h", 0, 0.2493, 0.5], ["Ru", "8l", 0, 0.2502, 0.1695], ["Cu", "2d", 0.5, 0, 0.5]], "relaxed_in": "r²SCAN", "starting_structure": "a calculated one from the Alexandria database"}, "ground_state": {"method": "r²SCAN", "program": "our DFT code", "energy_above_hull_meV_per_atom": 35, "magnetic_order": "none"}, "run_times": {"this_property": ["Our DFT code, r²SCAN single point with Bader charges (12 atoms, 480 k-points): 89 s on 4 vCPUs (Intel Xeon)."]}}